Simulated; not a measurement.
{"formula": "Fe4O5", "space_group": "Cmcm", "property": "a calculation that gave no result", "of": {"calculation": "magnetocrystalline anisotropy", "settings": {"functional": "r2SCAN", "self-consistent": false}}, "method": {"name": "magnetocrystalline anisotropy, for the crystal as relaxed in r²SCAN+U (U = 2.5 eV on Fe)", "program": "dft"}, "notes": ["The remaining notes are on the crystal's structure and ground state.", "In our tests on oxides, the gap in r²SCAN with a U missed measured ones by 0.5 eV on average, and was about as often too wide as too narrow.", "r²SCAN+U can choose the wrong magnetic order, or give one to a crystal that really has none."], "caution": "The crystal's structure or ground state is in some doubt; see the notes after the results.", "structure": {"cell": {"a": 2.885, "b": 9.946, "c": 12.592}, "sites": [["Fe", "4a", 0, 0, 0], ["Fe", "4c", 0, 0.4944, 0.25], ["Fe", "8f", 0, 0.2625, 0.6156], ["O", "4c", 0, 0.8458, 0.25], ["O", "8f", 0, 0.0794, 0.1484], ["O", "8f", 0, 0.3654, 0.0358]], "relaxed_in": "r²SCAN+U (U = 2.5 eV on Fe)", "starting_structure": "a measured one from the Crystallography Open Database"}, "ground_state": {"method": "r²SCAN+U", "program": "dft", "energy_above_hull_meV_per_atom": 68, "magnetic_order": "antiferromagnetic", "kind_of_order_is_decided_in_this_method": false}, "notes_on_the_results": {"notes": ["The anisotropy is not settled, since the spins' response to spin–orbit coupling comes out unstable. An unstable response may be the method's fault, or the calculated collinear order may be no minimum.", "The remaining notes are on the crystal's structure and ground state.", "An atom of Fe has a shortest bond of 2.03 Å, against 2.20 in the starting structure.", "The lowest calculated mixture of competing phases rests on the fitted energy of Fe, with which that metal's compounds are usually off by 0.1 eV for each of its atoms, and seldom by over 0.3. Alloys and other metal-rich compounds of Fe are left out in r²SCAN+U, and one of them might lower the mixture.", "The magnetic order is undecided, since the lowest states are too close to rank with confidence.", "In its magnetic order, a distortion shifts atoms by up to 0.03 Å, which is averaged out in the structure that is given."]}, "run_times": {"this_calculation": ["r²SCAN single point with force-theorem magnetic anisotropy, stopped by an error, 3 runs (36 atoms, 48 k-points, spin-polarised): 2.4 to 11 min each on 16 vCPUs (AMD EPYC), summing to 16 min."]}}